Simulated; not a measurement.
{"formula": "Ag2MgSnSe4", "space_group": "I-4", "property": "Seebeck coefficient against doping and temperature", "of": {"carriers": "electrons"}, "method": {"name": "Boltzmann equation at a constant relaxation time, on HSE06's bands with spin–orbit coupling, as our own script fitted them to its levels and r²SCAN's", "program": "The DFT code and BoltzTraP2 26.3.1", "known_error": "In our tests on 16 doped crystals with gaps under 1 eV in r²SCAN, it missed 66 measured coefficients by 20 μV/K in the median, and nine in ten by under 70."}, "notes": ["BoltzTraP2 interpolated the bands from 147 k-points that symmetry leaves distinct, and misses further points near the edges by about 3 meV.", "Each mass is that of one parabolic band with as many electrons and the same conductivity or Seebeck coefficient.", "The values without an axis are for grains of all orientations side by side.", "While one sign of carrier conducts, the coefficient depends on how the relaxation time changes with energy, and not on its length. The second set of values has scattering in proportion to the density of states, which in doped crystals missed measurements by more, nearly always falling short, and sometimes had the wrong sign.", "Doping only moves the Fermi level in the static crystal's bands, which is crude at 10²¹ per cm³. Phonon drag and polarons are left out, and whether the crystal can be so doped or so heated isn't calculated.", "The remaining notes are on the crystal's structure and ground state.", "r²SCAN+rVV10 puts Cu's and Ag's filled d levels too high, so such a compound's gap is typically 0.6 to 1.1 eV too narrow, and can close."], "caution": "Some of these results are doubtful; see the notes after them.", "values": {"net_doping_per_cm3": [1e+18, 1e+19, 1e+20, 1e+21], "seebeck_coefficient_microvolt_per_K": {"300 K": [-250, -93, -26, null], "600 K": [-342, -162, -53, null], "900 K": [-401, -213, -83, null]}, "seebeck_coefficient_with_scattering_by_density_of_states_microvolt_per_K": {"300 K": [-198, -55, -3, null], "600 K": [-283, -108, -8, null], "900 K": [-335, -149, -16, null]}, "seebeck_coefficient_by_axis_microvolt_per_K": {"a": {"300 K": [-250, -93, -26, null], "600 K": [-343, -162, -53, null], "900 K": [-402, -214, -85, null]}, "c": {"300 K": [-250, -92, -25, null], "600 K": [-341, -161, -51, null], "900 K": [-400, -212, -79, null]}}, "conductivity_over_relaxation_time_1e18_per_ohm_m_s": {"300 K": [0.18, 1.6, 11, null], "600 K": [0.16, 1.5, 11, null], "900 K": [0.15, 1.4, 9.9, null]}, "conductivity_over_relaxation_time_by_axis_1e18_per_ohm_m_s": {"a": {"300 K": [0.18, 1.6, 11, null], "600 K": [0.16, 1.5, 10, null], "900 K": [0.14, 1.4, 9.9, null]}, "c": {"300 K": [0.18, 1.7, 11, null], "600 K": [0.16, 1.5, 11, null], "900 K": [0.15, 1.4, 9.9, null]}}, "undoped_seebeck_coefficient_microvolt_per_K": {"900 K": -526}, "undoped_seebeck_coefficient_with_scattering_by_density_of_states_microvolt_per_K": {"900 K": -710}, "undoped_seebeck_coefficient_by_axis_microvolt_per_K": {"a": {"900 K": -539}, "c": {"900 K": -502}}, "undoped_conductivity_over_relaxation_time_1e18_per_ohm_m_s": {"900 K": 0.0019}, "undoped_conductivity_over_relaxation_time_by_axis_1e18_per_ohm_m_s": {"a": {"900 K": 0.0018}, "c": {"900 K": 0.0019}}, "undoped_carriers_of_each_sign_per_cm3": {"900 K": 1.1e+16}, "fermi_level_above_the_conduction_band_bottom_eV": {"300 K": [0.0, 0.1, 0.4, null], "600 K": [-0.07, 0.08, 0.39, null], "900 K": [-0.17, 0.04, 0.36, null]}, "conductivity_mass_in_electron_masses": {"300 K": [0.16, 0.17, 0.26, null], "600 K": [0.17, 0.19, 0.27, null], "900 K": [0.19, 0.2, 0.28, null]}, "seebeck_mass_in_electron_masses": {"300 K": [0.15, 0.15, 0.18, null], "600 K": [0.15, 0.16, 0.19, null], "900 K": [0.16, 0.17, 0.21, null]}, "highest_power_factor_over_relaxation_time_1e10_W_per_m_K2_s": {"300 K": 1.5, "600 K": 4.0, "900 K": 7.6}, "doping_at_that_power_factor_per_cm3": {"300 K": 5e+18, "600 K": 1e+19, "900 K": 2e+20}, "seebeck_coefficient_at_that_power_factor_microvolt_per_K": {"300 K": -132, "600 K": -137, "900 K": -70}, "with_a_coefficient_of_at_least_100_microvolt_per_K": {"highest_power_factor_over_relaxation_time_1e10_W_per_m_K2_s": {"900 K": 7.3}, "doping_at_that_power_factor_per_cm3": {"900 K": 3e+19}, "seebeck_coefficient_at_that_power_factor_microvolt_per_K": {"900 K": -136}}, "gap_of_these_bands_eV": 1.27}, "structure": {"cell": {"a": 6.075, "c": 11.688}, "sites": [["Ag", "2a", 0, 0, 0], ["Ag", "2c", 0, 0.5, 0.25], ["Mg", "2b", 0, 0, 0.5], ["Sn", "2d", 0, 0.5, 0.75], ["Se", "8g", 0.2378, 0.2527, 0.6245]], "relaxed_in": "r²SCAN+rVV10", "starting_structure": "a calculated one from the Alexandria database"}, "ground_state": {"method": "r²SCAN+rVV10", "program": "dft", "energy_above_hull_meV_per_atom": 19, "magnetic_order": "none"}, "notes_on_the_results": {"notes": ["The bands are r²SCAN's, corrected by a fit to HSE06's own levels at 35 k-points. Near the edges the fit misses a point that is left out of it by about 3 meV, on average.", "The bands have a gap of 1.27 eV, against a gap of 0.73 eV in r²SCAN with spin–orbit coupling.", "Within 0.3 eV of their bottom, the conduction bands have minima at Γ (one valley).", "The undoped values hang on the gap, and the coefficient above all on the assumption that electrons and holes have the same relaxation time. At 900 K they hold only for a perfect crystal, since a real one's defects can outnumber so few carriers. At 300 and 600 K the gap is too wide for the sums to give them.", "A null Seebeck coefficient at one doping is where the Fermi level would lie over 0.5 eV beyond the gap, which wasn't calculated.", "The highest power factor is sought among the dopings of 10¹⁷ to 10²¹ per cm³ that give the coefficient the carriers' own sign, and leave the Fermi level within 0.5 eV of the gap. At 900 K it is still rising at one of those limits. At 900 K its coefficient is under 100 μV/K in size, so the carriers' own conduction of heat would leave a poor thermoelectric."]}, "run_times": {"this_property": ["r²SCAN single point, 2 runs (8 atoms): 9 s (4×4×4 k-mesh) and 19 s (200 k-points) on 4 vCPUs (AMD EPYC).", "r²SCAN single point with band energies, 2 runs (8 atoms, 5×5×5 k-mesh): 14 s (bands at 3 k-points) and 29 s (bands at 97 k-points) on 4 vCPUs (AMD EPYC).", "r²SCAN+SOC single point with band energies, 7 runs (8 atoms, 5×5×5 k-mesh): from 16 s (bands at 5 k-points) to 78 s (bands at 83 k-points) on 16 vCPUs (AMD EPYC), summing to 3.5 min.", "Gaussian-process model of a hybrid's correction to the bands, 3 runs: 1 to 2 s each on 4 vCPUs (Intel Xeon), summing to 4 s.", "HSE06+SOC single point with band energies, 2 runs (8 atoms, 16 k-points, light settings): 2.8 min (bands at 12 k-points) and 4.7 min (bands at 18 k-points) on 16 vCPUs (AMD EPYC).", "BoltzTraP2, band interpolation and Boltzmann transport (8 atoms, 10 bands, 147 irreducible k-points): 19 s on 4 vCPUs (Intel Xeon).", "BoltzTraP2, band interpolation and search for valleys (8 atoms, 10 bands, 147 irreducible k-points): 17 s on 4 vCPUs (Intel Xeon).", "Together these used 3.0 vCPU-hours."]}}